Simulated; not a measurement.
{"series": "interstitial O in a stack of SiO₂ on strained Si₀.₇₅Ge₀.₂₅(001), by its depth at interface 2, strained Si₀.₇₅Ge₀.₂₅(001) under SiO₂", "what_changes": "its depth, and with it the local bonds and strain, and the potential of any built-in field, which in a glass is an accident of this small cell", "about": "These values are gathered from the members' own records, and the series may have further members that aren't given here. A pair of members is compared in the methods that have both. The methods disagree on it if two put it in opposite orders, each by more than any stated margin, and it's otherwise too close to tell if one is within that margin. Signs are counted likewise. A percentage is null where the mean size is within the margin. Agreement between methods doesn't show that they're right.", "quantities": [{"quantity": "the formation energy of charge −1, in eV, with atoms exchanged with their elements and the Fermi level at the valence edge of Si₀.₇₅Ge₀.₂₅"}, {"quantity": "the level 0/−1, in eV over the valence edge of Si₀.₇₅Ge₀.₂₅", "methods_and_checks": ["Plane-wave PAW DFT, with waves that fade out about a cutoff of 510 eV and end at 561, the one k-point (¼, ¼, ¼) and 0.01 eV of Gaussian smearing. The meta-GGA r²SCAN and the screened hybrid HSE06 each relaxed all the atoms, at a fixed lattice. Each cell is a periodic stack of 200 to 350 atoms or so, and a charge's images are corrected for in a model of layered dielectrics. Each charge has the lowest form that a search found near that site with the charge kept at the defect. Where a level lies outside the stack's gap, one of its charges is only metastable, and may lie several eV over a form that gives its carrier to the bands. A layer's band edges are calculated apart, in the same functional on a k-mesh, and lined up by the potential at its inner atoms. They are the bulk material's, and lack a thin layer's confinement, though a monolayer's are those of the lone sheet. A crystal's have r²SCAN's shift from spin–orbit coupling, which nothing else has, and a glass's lie in the tails of its bands. Against 10 measured levels of dangling bonds at Si and SiC under SiO₂, HSE06 was 0.58 eV off on average (28% of the gap). That failed our check, as it did no better between like cases than predicting no change. On Si its +1/0 levels were on average 0.31 eV too low (28%), and its 0/−1 levels 0.13 eV too high (12%). On SiC those of a C adatom over a second-layer C, which may not be the measured centre, were 2.01 eV too high (62%). Against 46 measured levels of main-group defects in bulk crystals, placed in the middle of such stacks' channels, HSE06 gave a value for 43, and was 0.13 eV off on average (7% of the gap). That missed our marks, but beat predicting no change between like cases. Against 24 measured levels of transition metals placed likewise, HSE06 was 0.18 eV off on average (13% of the gap). That passed our check. Against 9 measured levels in insulators, which are less surely assigned, HSE06 gave a value for 7, and was 0.54 eV off on average (8% of the insulator's calculated gap), mostly too low. That missed our marks, but beat predicting no change between like cases. Against 36 measured valence offsets at insulators, HSE06 was 0.73 eV off on average (36% of their size), mostly too low. That missed our marks, but beat predicting no change between like cases. HSE06's isotropic hyperfine couplings were a median of 22% from 9 measured ones. That missed our marks, but beat predicting no change between like cases. On SiO₂ on strained Si₀.₇₅Ge₀.₂₅(001): The disorder of so small a cell leaves a built-in field of about 0.5 V/nm in the film, in HSE06, which shifts its levels with depth. The alloy's order has two planes of pure Si and two of half Ge in turn, which a trend with depth will follow. The three planes beside interface 2 have no Ge."], "members": [{"member": "in charge 0, 3.7 Å into the amorphous SiO₂ from interface 2, strained Si₀.₇₅Ge₀.₂₅(001) under SiO₂; in charge −1, 5.1 Å into the amorphous SiO₂ from interface 2, strained Si₀.₇₅Ge₀.₂₅(001) under SiO₂ (started beside O182)", "note": "In HSE06's charge −2 the added atom has displaced one of the stack's own, which leaves O150 as the interstitial. ", "HSE06": -0.14, "HISS": 0.03, "TASK": -0.91, "r²SCAN": -0.59}, {"member": "in charge 0, 0.8 Å into the Si₀.₇₅Ge₀.₂₅ from interface 2, strained Si₀.₇₅Ge₀.₂₅(001) under SiO₂; in charge −1, 0.1 Å into the Si₀.₇₅Ge₀.₂₅ from interface 2, strained Si₀.₇₅Ge₀.₂₅(001) under SiO₂ (started beside Si3)", "note": "In HSE06 these two charges are never the lowest together. In charge −1 the atoms ended in different forms in HSE06 and r²SCAN, so part of their difference is one of structure. In HSE06's charge −1 and −2 the defect's rebonding has left Si21 short of a bond, about 5 Å away and 3.5 Å into the Si₀.₇₅Ge₀.₂₅ from interface 2, strained Si₀.₇₅Ge₀.₂₅(001) under SiO₂. In charge −1 an unpaired electron is centred there. A carrier on such an atom counts as staying at the defect, but the place given and the model of the images don't follow it there. "}]}, {"quantity": "the level −1/−2, in eV over the valence edge of Si₀.₇₅Ge₀.₂₅", "methods_and_checks": ["Plane-wave PAW DFT, with waves that fade out about a cutoff of 510 eV and end at 561, the one k-point (¼, ¼, ¼) and 0.01 eV of Gaussian smearing. The meta-GGA r²SCAN and the screened hybrid HSE06 each relaxed all the atoms, at a fixed lattice. Each cell is a periodic stack of 200 to 350 atoms or so, and a charge's images are corrected for in a model of layered dielectrics. Each charge has the lowest form that a search found near that site with the charge kept at the defect. Where a level lies outside the stack's gap, one of its charges is only metastable, and may lie several eV over a form that gives its carrier to the bands. A layer's band edges are calculated apart, in the same functional on a k-mesh, and lined up by the potential at its inner atoms. They are the bulk material's, and lack a thin layer's confinement, though a monolayer's are those of the lone sheet. A crystal's have r²SCAN's shift from spin–orbit coupling, which nothing else has, and a glass's lie in the tails of its bands. Against 10 measured levels of dangling bonds at Si and SiC under SiO₂, HSE06 was 0.58 eV off on average (28% of the gap). That failed our check, as it did no better between like cases than predicting no change. On Si its +1/0 levels were on average 0.31 eV too low (28%), and its 0/−1 levels 0.13 eV too high (12%). On SiC those of a C adatom over a second-layer C, which may not be the measured centre, were 2.01 eV too high (62%). Against 46 measured levels of main-group defects in bulk crystals, placed in the middle of such stacks' channels, HSE06 gave a value for 43, and was 0.13 eV off on average (7% of the gap). That missed our marks, but beat predicting no change between like cases. Against 24 measured levels of transition metals placed likewise, HSE06 was 0.18 eV off on average (13% of the gap). That passed our check. Against 9 measured levels in insulators, which are less surely assigned, HSE06 gave a value for 7, and was 0.54 eV off on average (8% of the insulator's calculated gap), mostly too low. That missed our marks, but beat predicting no change between like cases. Against 36 measured valence offsets at insulators, HSE06 was 0.73 eV off on average (36% of their size), mostly too low. That missed our marks, but beat predicting no change between like cases. HSE06's isotropic hyperfine couplings were a median of 22% from 9 measured ones. That missed our marks, but beat predicting no change between like cases. On SiO₂ on strained Si₀.₇₅Ge₀.₂₅(001): The disorder of so small a cell leaves a built-in field of about 0.5 V/nm in the film, in HSE06, which shifts its levels with depth. The alloy's order has two planes of pure Si and two of half Ge in turn, which a trend with depth will follow. The three planes beside interface 2 have no Ge."], "members": [{"member": "in charge −1, 5.1 Å into the amorphous SiO₂ from interface 2, strained Si₀.₇₅Ge₀.₂₅(001) under SiO₂; in charge −2, 3.6 Å into the amorphous SiO₂ from interface 2, strained Si₀.₇₅Ge₀.₂₅(001) under SiO₂ (started beside O182)", "note": "In HSE06's charge −2 the added atom has displaced one of the stack's own, which leaves O150 as the interstitial. ", "HSE06": 0.56, "HISS": 0.89, "TASK": 0.24, "r²SCAN": 0.3}, {"member": "in charge −1, 0.1 Å into the Si₀.₇₅Ge₀.₂₅ from interface 2, strained Si₀.₇₅Ge₀.₂₅(001) under SiO₂; in charge −2, 0.1 Å into the Si₀.₇₅Ge₀.₂₅ from interface 2, strained Si₀.₇₅Ge₀.₂₅(001) under SiO₂ (started beside Si3)", "note": "In HSE06 these two charges are never the lowest together. In charge −1 the atoms ended in different forms in HSE06 and r²SCAN, so part of their difference is one of structure. In HSE06's charge −1 and −2 the defect's rebonding has left Si21 short of a bond, about 5 Å away and 3.5 Å into the Si₀.₇₅Ge₀.₂₅ from interface 2, strained Si₀.₇₅Ge₀.₂₅(001) under SiO₂. In charge −1 an unpaired electron is centred there. A carrier on such an atom counts as staying at the defect, but the place given and the model of the images don't follow it there. ", "TASK": 0.3, "r²SCAN": 0.07}]}, {"quantity": "the formation energy of charge 0, in eV, with atoms exchanged with their elements"}, {"quantity": "the formation energy of charge −2, in eV, with atoms exchanged with their elements and the Fermi level at the valence edge of Si₀.₇₅Ge₀.₂₅"}]}